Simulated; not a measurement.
{"material": "amorphous SiO₂/largely crystalline HfO₂ with an oxide layer of 50% Al and 50% Mg", "family": "dipole layers between amorphous silica and largely crystalline hafnia", "design": {"dopant": "Al", "codopant": "Mg", "share": 50}, "added_cations_1e14_per_cm2": {"Al": 3.63, "Mg": 3.63}, "method": "Learned potentials made this structure. NEP89 quenched the two films, and PET-MAD relaxed them, and then, with every mass set to 25 u, melted the middle of the stack at 5000 K, held it at 3200 K for 4.5 ps, cooled it to 1400 K in 9 ps and then to 100 K, and relaxed it. r²SCAN at 500 eV (PAW, Γ point, dipole correction) then relaxed it for up to 12 steps, towards 0.12 eV/Å. Atoms tagged 0 stayed where the potentials put them, and those tagged 2 moved as one body. The undoped stacks' and crystalline oxides' values were calculated beforehand in the DFT code, with the same PAW files. A threshold shift is the vacuum step of a blank, which is the same stack with a layer of HfO₂, less this stack's.", "check_against_measurements": "This method missed its check: for six elements, differences between mean shifts were 0.32 V off, where 0.25 was allowed and predicting no change gives 0.44. That supports a large change's direction, and not its size. The other quantities are unchecked. Measured with Al alone, in other stacks: +40 mV for each 10¹⁴/cm² (Suarez-Segovia et al., IEEE Electron Device Letters), and +0.12 V for 0.56 nm of its oxide (Zheng et al., IEEE Transactions on Electron Devices, 2022).", "limits": "There is no silicon channel, gate metal or fixed charge, and the layer was put at the interface by hand. The potentials have no explicit long-range electrostatics. PET-MAD's energies favour large dipoles more than r²SCAN's do, so it probably exaggerates differences between layers. The slab's free faces can set its gap. The melt's height is fixed by an assumed volume for each oxide, which the added thickness mostly repeats.", "note": "This is one small glass. Its step scatters from glass to glass by 0.6 to 1.2 V, depending on the layer, so only the mean of many is a prediction. A state's shares are as the DFT code divides it among the atoms, and another division would give other shares.", "zero_of_the_shifts": "The blank only adds HfO₂ to HfO₂, which should shift nothing, yet its vacuum step lies 0.26 ± 0.05 V from that of the stack with no layer, for an unknown cause. So the zero of these shifts is unsure by about that much, and those from the blank were mostly more negative than the measured ones.", "threshold_shift_of_all_cells_V": {"mean": -0.264, "standard_error": 0.083, "cells": 128, "mean_from_the_stack_with_no_layer": 0.0}, "r2SCAN": {"vacuum_step_hafnia_less_silica_eV": -0.984, "slab_gap_eV": 4.252, "highest_filled_state_shares": {"Si": 0.0, "O": 0.95, "Hf": 0.02, "Mg": 0.0, "Al": 0.02}, "lowest_empty_state_shares": {"Si": 0.03, "O": 0.51, "Hf": 0.41, "Mg": 0.03, "Al": 0.02}, "threshold_shift_V": -0.811, "largest_force_left_eV_per_angstrom": 0.091, "dopants": {"Al": {"effective_coordination_number": 3.94, "oxygen_bond_angstrom": 1.777, "share_of_its_oxygens_on_Si": 0.07, "share_of_its_oxygens_on_Hf": 0.87}, "Mg": {"effective_coordination_number": 4.32, "oxygen_bond_angstrom": 2.033, "share_of_its_oxygens_on_Si": 0.47, "share_of_its_oxygens_on_Hf": 0.59}}, "Si_O_Si_bridges": 43, "oxygens_on_one_Si": 9, "O_O_bonds": 0}, "structure_from_the_learned_potentials": {"cell_angstrom": [10.5, 10.5, 28.0], "elements": "Si O O Si O O Si O O O O O O O O O O O Si Si O Si O O O O Si Si O O Si O O Si Si O Si O Si Si O O O O Si Si O O O O O O O Si Si O O O Si Si Si O O Si O O O Si O O O Si O O O O Hf O O O O Hf O O O O Hf O O O O O O Hf O Hf O O Hf O O O O Hf Hf Hf Hf Hf O Hf Hf Hf Hf O Hf Hf Hf O Hf O O O O Hf O Hf O O O O O O O O O O Hf O O Hf O Hf O O O Mg O Al O Mg O O O O Mg Mg Al Al Al O O O", "tags": "001001101000110110010000100110111011001001111000011011011100100101110101111211211112112222121222212212221121211121221122111221112212122211222112111111111111111111", "positions_angstrom": [[9.808, 4.388, 5.902], [6.827, 3.411, 7.696], [9.064, 7.176, 12.21], [0.954, 9.727, 6.35], [6.502, 7.398, 5.354], [0.906, 4.073, 11.984], [3.032, 4.492, 9.004], [2.878, 5.903, 8.258], [8.394, 7.691, 9.716], [0.759, 0.532, 5.364], [5.803, 4.938, 5.906], [9.678, 7.114, 7.358], [2.916, 5.141, 13.375], [6.001, 9.684, 10.381], [9.866, 4.404, 7.517], [2.578, 8.008, 9.189], [9.919, 1.604, 11.784], [4.779, 7.23, 7.191], [6.358, 0.833, 6.338], [8.699, 0.705, 11.048], [8.28, 4.0, 5.508], [10.03, 7.358, 5.794], [0.396, 3.266, 5.409], [7.738, 0.859, 7.236], [6.045, 4.389, 10.176], [0.888, 8.255, 5.668], [6.811, 3.658, 6.1], [9.286, 8.184, 10.98], [2.091, 10.257, 11.672], [4.859, 0.7, 7.054], [0.183, 4.48, 8.882], [3.334, 4.622, 10.729], [4.318, 0.988, 11.365], [3.263, 0.778, 7.488], [5.818, 3.322, 8.96], [1.945, 6.621, 11.489], [3.914, 7.117, 8.534], [10.159, 9.804, 7.372], [5.836, 0.716, 10.663], [6.037, 6.415, 6.549], [4.265, 3.652, 8.515], [0.209, 3.242, 14.958], [5.876, 1.801, 9.454], [1.64, 3.784, 8.713], [2.164, 5.073, 11.978], [0.844, 1.93, 6.214], [7.196, 6.24, 7.708], [6.655, 10.052, 5.356], [10.175, 5.834, 5.228], [1.753, 2.085, 10.66], [0.499, 5.974, 9.467], [2.39, 1.992, 6.777], [0.307, 8.345, 10.456], [2.777, 0.824, 10.676], [7.415, 8.677, 5.751], [9.058, 9.706, 11.622], [9.97, 3.497, 9.974], [3.147, 0.686, 9.101], [9.21, 0.554, 7.883], [8.287, 7.394, 8.126], [0.391, 2.789, 11.116], [6.299, 2.237, 5.493], [8.869, 8.301, 5.106], [1.409, 7.244, 10.036], [10.222, 1.77, 7.414], [4.921, 6.92, 9.701], [7.234, 1.187, 11.492], [5.08, 4.802, 11.424], [7.6, 8.695, 7.393], [9.014, 0.611, 9.477], [2.43, 9.941, 7.018], [9.441, 7.248, 13.831], [2.912, 2.409, 18.796], [2.946, 7.748, 18.31], [6.838, 5.391, 16.804], [6.351, 8.994, 22.882], [3.722, 7.107, 13.689], [0.299, 7.89, 17.168], [2.853, 8.997, 22.884], [0.706, 2.49, 17.51], [2.608, 1.866, 13.396], [0.93, 9.051, 15.645], [8.558, 3.06, 18.544], [4.597, 6.592, 20.88], [2.876, 2.882, 15.713], [4.27, 4.785, 17.261], [4.596, 2.594, 22.456], [9.849, 6.555, 22.841], [1.099, 9.316, 21.071], [2.849, 3.742, 22.894], [0.809, 0.426, 14.699], [6.347, 1.301, 22.827], [4.956, 0.872, 14.241], [2.85, 10.431, 21.351], [1.092, 1.346, 20.871], [6.351, 10.432, 21.354], [4.595, 1.341, 20.87], [4.328, 8.66, 12.709], [9.85, 10.436, 21.357], [9.851, 8.999, 22.889], [8.14, 7.174, 14.75], [4.6, 9.314, 21.065], [8.1, 1.345, 20.875], [4.601, 7.848, 22.461], [1.226, 1.024, 18.672], [8.058, 1.192, 18.696], [1.097, 2.594, 22.461], [2.448, 3.838, 17.456], [6.344, 3.742, 22.884], [1.101, 6.639, 18.478], [6.537, 7.369, 15.952], [8.232, 4.963, 18.319], [8.102, 7.848, 22.461], [5.026, 6.688, 15.002], [6.348, 5.182, 21.36], [2.848, 5.183, 21.366], [4.612, 6.306, 18.683], [10.238, 8.687, 13.979], [1.1, 7.85, 22.466], [9.847, 1.303, 22.832], [6.323, 5.272, 19.274], [3.007, 10.428, 19.285], [4.523, 0.086, 17.192], [9.849, 5.185, 21.367], [8.103, 6.594, 20.879], [4.279, 2.776, 14.062], [9.844, 0.317, 19.121], [6.369, 0.234, 19.248], [8.1, 4.068, 21.074], [8.103, 9.317, 21.068], [2.67, 5.298, 19.148], [2.85, 6.555, 22.837], [5.573, 7.685, 17.731], [2.845, 1.3, 22.822], [1.098, 4.069, 21.079], [6.352, 6.552, 22.832], [6.064, 0.673, 15.919], [1.273, 5.36, 16.83], [4.595, 4.065, 21.069], [8.098, 2.596, 22.461], [9.847, 3.745, 22.893], [4.649, 1.351, 18.828], [1.773, 10.193, 17.176], [1.095, 6.596, 20.883], [6.558, 9.357, 15.634], [3.642, 10.437, 13.068], [10.492, 6.099, 14.243], [0.052, 4.935, 15.516], [9.928, 5.642, 19.162], [9.449, 2.681, 16.488], [2.525, 8.29, 14.863], [5.792, 2.96, 15.396], [5.148, 6.215, 12.147], [5.88, 2.571, 17.926], [5.341, 8.04, 11.157], [0.415, 10.257, 12.811], [1.499, 2.07, 14.761], [3.273, 9.405, 17.829], [5.769, 3.985, 16.794], [9.21, 4.643, 16.582], [7.992, 1.175, 16.66], [5.083, 3.585, 12.454]]}, "structure_after_r2SCAN": {"cell_angstrom": [10.5, 10.5, 28.0], "elements": "Si O O Si O O Si O O O O O O O O O O O Si Si O Si O O O O Si Si O O Si O O Si Si O Si O Si Si O O O O Si Si O O O O O O O Si Si O O O Si Si Si O O Si O O O Si O O O Si O O O O Hf O O O O Hf O O O O Hf O O O O O O Hf O Hf O O Hf O O O O Hf Hf Hf Hf Hf O Hf Hf Hf Hf O Hf Hf Hf O Hf O O O O Hf O Hf O O O O O O O O O O Hf O O Hf O Hf O O O Mg O Al O Mg O O O O Mg Mg Al Al Al O O O", "tags": "001001101000110110010000100110111011001001111000011011011100100101110101111211211112112222121222212212221121211121221122111221112212122211222112111111111111111111", "positions_angstrom": [[9.808, 4.388, 5.902], [6.827, 3.411, 7.696], [9.388, 7.165, 12.137], [0.954, 9.727, 6.35], [6.502, 7.398, 5.354], [1.02, 4.106, 11.967], [3.051, 4.504, 9.024], [2.878, 5.903, 8.258], [8.406, 7.68, 9.725], [0.759, 0.532, 5.364], [5.803, 4.938, 5.906], [9.678, 7.114, 7.358], [3.033, 5.312, 13.312], [6.116, 9.683, 10.263], [9.866, 4.404, 7.517], [2.612, 8.046, 9.098], [9.989, 1.611, 11.786], [4.779, 7.23, 7.191], [6.358, 0.833, 6.338], [8.77, 0.699, 11.054], [8.28, 4.0, 5.508], [10.03, 7.358, 5.794], [0.396, 3.266, 5.409], [7.738, 0.859, 7.236], [6.103, 4.404, 10.125], [0.888, 8.255, 5.668], [6.811, 3.658, 6.1], [9.391, 8.208, 10.919], [2.202, 10.224, 11.676], [4.859, 0.7, 7.054], [0.193, 4.493, 8.88], [3.399, 4.67, 10.725], [4.424, 0.95, 11.325], [3.263, 0.778, 7.488], [5.823, 3.324, 8.949], [1.941, 6.666, 11.362], [3.914, 7.117, 8.534], [10.159, 9.804, 7.372], [5.925, 0.699, 10.608], [6.037, 6.415, 6.549], [4.265, 3.652, 8.515], [0.674, 3.283, 14.859], [5.921, 1.806, 9.428], [1.656, 3.794, 8.748], [2.223, 5.18, 11.959], [0.844, 1.93, 6.214], [7.196, 6.24, 7.708], [6.655, 10.052, 5.356], [10.175, 5.834, 5.228], [1.826, 2.077, 10.713], [0.482, 6.01, 9.392], [2.39, 1.992, 6.777], [0.343, 8.436, 10.255], [2.859, 0.814, 10.69], [7.415, 8.677, 5.751], [9.112, 9.694, 11.616], [10.014, 3.514, 10.002], [3.17, 0.702, 9.1], [9.21, 0.554, 7.883], [8.287, 7.394, 8.126], [0.466, 2.816, 11.129], [6.299, 2.237, 5.493], [8.869, 8.301, 5.106], [1.419, 7.284, 9.923], [10.222, 1.77, 7.414], [4.913, 6.887, 9.703], [7.294, 1.175, 11.478], [5.162, 4.822, 11.382], [7.6, 8.695, 7.393], [9.051, 0.607, 9.478], [2.43, 9.941, 7.018], [9.833, 7.238, 13.735], [3.453, 2.367, 18.662], [3.468, 7.703, 18.16], [7.326, 5.339, 16.678], [6.915, 8.954, 22.744], [4.037, 7.11, 13.682], [0.722, 7.892, 17.149], [3.417, 8.956, 22.746], [1.229, 2.458, 17.37], [2.956, 1.719, 13.42], [1.273, 9.07, 15.62], [9.058, 3.019, 18.372], [5.161, 6.551, 20.741], [3.344, 2.861, 15.624], [4.788, 4.732, 17.129], [5.16, 2.553, 22.318], [10.413, 6.515, 22.703], [1.663, 9.276, 20.932], [3.413, 3.702, 22.755], [1.048, 0.466, 14.747], [6.911, 1.26, 22.688], [5.372, 0.738, 14.134], [3.414, 10.391, 21.212], [1.656, 1.305, 20.733], [6.915, 10.391, 21.216], [5.159, 1.3, 20.732], [4.551, 8.644, 12.633], [10.414, 10.395, 21.218], [10.415, 8.958, 22.75], [8.55, 7.087, 14.656], [5.164, 9.274, 20.927], [8.664, 1.304, 20.736], [5.165, 7.807, 22.322], [1.774, 1.008, 18.55], [8.612, 1.132, 18.553], [1.661, 2.553, 22.323], [2.962, 3.836, 17.376], [6.908, 3.702, 22.745], [1.617, 6.625, 18.378], [6.98, 7.309, 15.857], [8.755, 4.936, 18.219], [8.666, 7.807, 22.323], [5.402, 6.721, 14.948], [6.912, 5.142, 21.222], [3.412, 5.142, 21.228], [5.149, 6.256, 18.553], [10.567, 8.701, 13.929], [1.664, 7.809, 22.328], [10.411, 1.263, 22.693], [6.854, 5.226, 19.143], [3.555, 10.378, 19.142], [5.044, 0.023, 17.049], [10.413, 5.145, 21.229], [8.667, 6.553, 20.74], [4.683, 2.611, 14.014], [10.401, 0.279, 18.98], [6.922, 0.197, 19.104], [8.664, 4.027, 20.935], [8.667, 9.276, 20.93], [3.207, 5.258, 19.026], [3.414, 6.514, 22.699], [6.116, 7.67, 17.663], [3.409, 1.26, 22.683], [1.662, 4.029, 20.94], [6.916, 6.512, 22.693], [6.57, 0.597, 15.774], [1.791, 5.366, 16.713], [5.159, 4.024, 20.93], [8.662, 2.556, 22.322], [10.411, 3.704, 22.755], [5.189, 1.29, 18.689], [2.282, 10.174, 17.056], [1.659, 6.556, 20.745], [7.074, 9.298, 15.497], [3.851, 10.375, 13.056], [10.93, 6.126, 14.13], [0.552, 4.967, 15.413], [10.489, 5.551, 19.05], [9.932, 2.699, 16.385], [2.872, 8.344, 14.837], [6.264, 2.904, 15.23], [5.351, 6.217, 12.111], [6.382, 2.514, 17.758], [5.519, 8.034, 11.073], [0.587, 10.322, 12.854], [1.892, 2.042, 14.781], [3.777, 9.361, 17.673], [6.276, 3.926, 16.637], [9.72, 4.685, 16.488], [8.503, 1.122, 16.524], [5.184, 3.592, 12.389]]}, "run_times": ["melt and quench of 2 cells with the learned potential PET-MAD, 64 runs (162 atoms): 2,383 to 5,736 s each on 4 vCPUs (AMD EPYC, Intel Xeon).", "r²SCAN relaxation, 128 runs (162 atoms): 90 to 1,083 s each on 16 vCPUs (AMD EPYC, Intel Xeon).", "HSE06 single point, 4 runs (162 atoms): 473 to 665 s each on 16 vCPUs (AMD EPYC, Intel Xeon)."]}